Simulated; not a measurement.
{"formula": "CuSbSe", "space_group": "P2_13", "property": "plasma frequency and Fermi velocity", "method": {"name": "r²SCAN", "program": "The DFT code and BoltzTraP2 26.3.1", "known_error": "In our tests on 28 metals, its plasma frequencies missed the measured ones by 13% in the median and were mostly too high, most of all in the magnets Fe and FeSn, at 1.7 and 2.6 times the measured."}, "notes": ["BoltzTraP2 interpolated the bands from 352 irreducible k-points. The sums over the Fermi surface are at 300 K, without spin–orbit coupling. The plasma frequency is Drude's, unscreened. All electrons are taken to have one mean free path λ, which isn't calculated. Correlations that make electrons heavier are left out."], "caution": "The crystal's structure or ground state is in some doubt; see the notes after the results.", "values": {"plasma_frequency_eV": 2.59, "rms_fermi_velocity_1e5_m_per_s": 3.17, "resistivity_times_mean_free_path_1e-16_ohm_m2": 25.0}, "structure": {"cell": {"a": 6.304}, "sites": [["Cu", "4a", 0.2599, 0.2599, 0.2599], ["Sb", "4a", 0.6267, 0.6267, 0.6267], ["Se", "4a", 0.8686, 0.8686, 0.8686]], "relaxed_in": "r²SCAN", "starting_structure": "a calculated one from the Alexandria database"}, "ground_state": {"method": "r²SCAN", "program": "dft", "energy_above_hull_meV_per_atom": 85, "magnetic_order": "none"}, "notes_on_the_results": {"notes": ["On their own k-mesh, these sums have 0.53 states per eV and atom at the Fermi level.", "The remaining notes are on the crystal's structure and ground state.", "Another structure of this formula, one built by analogy with a form of CuAsSe, in space group Pnma, lies 85 meV per atom below the crystal."]}, "run_times": {"this_property": ["r²SCAN single point with band energies (12 atoms, 250 k-points, bands at 35 k-points): 48 s on 4 vCPUs (Intel Xeon).", "r²SCAN single point with band energies, 6 runs (12 atoms, 250 k-points): from 16 s (bands at 60 k-points) to 88 s (bands at 352 k-points) on 16 vCPUs, summing to 3.7 min.", "BoltzTraP2, band interpolation and Boltzmann transport, 4 runs (12 atoms, 6 bands): from 2 s (35 irreducible k-points) to 3 s (352 irreducible k-points) on 4 vCPUs (Intel Xeon), summing to 11 s.", "Together these used 63 vCPU-minutes."]}}